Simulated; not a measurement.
{"formula": "Zn3O(SO4)2", "space_group": "P2_1/m", "property": "point defect", "of": {"defect": "Zn vacancy", "site": ["Zn", "2e", 0.3743, 0.25, 0.2572]}, "method": {"name": "HSE06 supercell at one k-point, with the atoms held where r²SCAN left them after a search in PBEsol, and corrected for its size", "program": "VASP 6.6.1, with our DFT code for the band gap and the permittivities, and pydefect 0.10.1 for the correction", "known_error": "This sort of defect wasn't checked systematically, but donors' levels deeper than 0.1 eV were 0.3 eV from measured ones on average, and anion vacancies' 0.5 eV; it binds localised holes less deeply than our study in r²SCAN, by up to 2 eV in the widest gaps."}, "notes": ["Only the nearest neighbours are listed, so longer bonds may be left out.", "The remaining notes are on the crystal's structure and ground state.", "The gap in r²SCAN is typically 20 to 30% too narrow, by our tests."], "caution": "Some of these results are doubtful; see the notes after them.", "structure": {"cell": {"a": 7.397, "b": 6.651, "c": 7.934, "beta": 117.83}, "sites": [["Zn", "2a", 0, 0, 0], ["Zn", "2e", 0.1662, 0.25, 0.7778], ["Zn", "2e", 0.3743, 0.25, 0.2572], ["S", "2e", 0.5556, 0.25, 0.7143], ["S", "2e", 0.8489, 0.25, 0.3], ["O", "2e", 0.1301, 0.25, 0.008], ["O", "2e", 0.3983, 0.25, 0.5135], ["O", "2e", 0.4529, 0.25, 0.8351], ["O", "2e", 0.6333, 0.25, 0.2556], ["O", "2e", 0.9775, 0.25, 0.506], ["O", "4f", 0.1085, 0.5698, 0.7869], ["O", "4f", 0.3108, 0.5703, 0.2422]], "relaxed_in": "r²SCAN", "starting_structure": "a measured one from the Crystallography Open Database"}, "values": {"host_band_gap_eV": 5.62, "stable_charges": null, "transition_levels": [{"charges": "+2/0", "above_valence_band_eV": null, "below_conduction_band_eV": null}, {"charges": "0/-1", "above_valence_band_eV": 0.59, "below_conduction_band_eV": 5.03}, {"charges": "-1/-2", "above_valence_band_eV": 1.64, "below_conduction_band_eV": 3.98}]}, "ground_state": {"method": "r²SCAN", "program": "our DFT code", "energy_above_hull_meV_per_atom": 6, "magnetic_order": "none"}, "notes_on_the_results": {"notes": ["Charges from +4 to −2 were calculated, in a supercell of 84 atoms whose images lie 9.9 Å apart. There, at one mean-value k-point, away from Γ, VASP relaxed 42 defect structures with PBEsol, and then, with r²SCAN, the best at each charge that the defect held. A relaxation stops, often at its first step in the second functional, once it is predicted to gain under 4 meV more in the first or 8 meV in the second, and that gain is counted. One that runs out of steps may have up to 50 meV left. The size correction (after Kumagai and Oba) uses a static permittivity of 7.2 to 14.0 by axis. Of three sites it is on the one that is lowest at a charge of −2, by 0.01 and 0.20 eV in PBEsol. Its other charges were started only there, and on another site its levels may differ.", "VASP then ran HSE06 on four of the defect's structures and on the perfect cell, with the atoms held. Those are the states that were stable in r²SCAN or might become so, and the hybrid hasn't tested any other charge. The valence-band top is the perfect cell's highest level, moved by r²SCAN's step from its k-point to the true top, and the gap of 5.6 eV is HSE06's by our DFT code.", "As the Fermi level rises through the gap, the defect's charge seems to go from +2 to 0, then −1, then −2. (+2/0) isn't settled: at a charge of +1, its electron might trap itself in so polar a crystal, and no distortion that would trap it was calculated. Whatever that state's energy, the charges +2 and 0 cross 0.29 eV above the valence-band top and 5.33 eV below the conduction-band bottom. The charge of 0 may not be stable at all, since the state at a charge of +1 may lie lower. (0/−1) lies 0.59 eV above the valence-band top and 5.03 eV below the conduction-band bottom. (−1/−2) lies 1.64 eV above the valence-band top and 3.98 eV below the conduction-band bottom.", "Counting from the valence-band top, the study from r²SCAN's energies, in the same gap, has (+2/0) not settled; (0/−1) not settled; (−1/−2) at 2.34 eV. That study's energy at a charge of −1 isn't plain r²SCAN's, whose self-interaction tends to spread a carrier. The trapped hole's energy is taken from its orbital, as calculated in the same structure without that carrier. Not all of that study's levels are settled.", "At a charge of −2, its 5 nearest O (at first 1.92 to 2.17 Å away) move by up to 0.2 Å outwards. At a charge of −1, with one unpaired electron and 91% of the atoms' spin on one O, its 5 nearest O (at first 1.92 to 2.17 Å away) move by up to 0.3 Å outwards. At a charge of 0, one O atom nearby moves 2.2 Å, and then has 1 O at 1.49 Å and 1 S at 1.64 Å, while one other O atom moves 1.9 Å towards the site. At a charge of +2, one O atom nearby moves 2.1 Å, into the empty site, and then has 2 O at 1.44 to 1.50 Å.", "At a charge of 0, HSE06 leaves a force of 1.6 eV/Å, net of any in the perfect cell, on an atom, so that state might gain up to some tenths of an eV by relaxing. With self-interaction taken out, the study in r²SCAN traps a hole 2.34 eV from the valence-band top, at a charge of −1. Methods can differ by half an eV or more on such a carrier, even on one structure.", "At a charge of +4, +2 and 0 at least one starting structure didn't settle, or rearranged the whole cell, and is left out. At a charge of 0 or above, the vacancy's holes can bond the anions around it in many ways. So further starting structures brought those anions together, or moved one towards the empty site. The most promising new structures, if any, were also relaxed in r²SCAN, and count where it finds them clearly lower. A still lower one isn't ruled out.", "HSE06 often makes so wide a gap too narrow, by a few tenths of an eV or, in the widest, by over 2 eV, so levels may lie further from one edge or both than is given, and one just inside the true gap may be missed."]}, "run_times": {"this_property": ["Our DFT code, r²SCAN single point (28 atoms, 36 k-points): 11 s on 4 vCPUs (AMD EPYC).", "Our DFT code, HSE06 single point (28 atoms, 20 k-points): 59 s on 16 vCPUs (AMD EPYC).", "Our DFT code, r²SCAN single point with band energies (28 atoms, 64 k-points, bands at 4 k-points): 9 s on 16 vCPUs (AMD EPYC).", "Our DFT code, r²SCAN DFPT Γ-point phonons, permittivity and Born charges with their ground state (28 atoms, 36 k-points, further k-points of its own for the field's response): 91 s on 16 vCPUs (AMD EPYC).", "pydefect, finite-size charge corrections, 43 runs: 2 to 6 s each on 4 vCPUs (AMD EPYC), summing to 1.9 min.", "Its runs, timed or not, include those on the perfect crystal, and the semilocal search for the defect's structures."]}}